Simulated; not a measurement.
{"formula": "NaAlI4", "space_group": "Pnma", "property": "orbital make-up of the electronic states", "method": {"name": "r²SCAN+rVV10, with Löwdin's projections of the states", "program": "our DFT code", "known_error": "In our tests on 61 crystals, our DFT code and VASP agreed within 0.05 eV on a centre and 1 point on a share nine times in ten, but another choice of orbitals often changes a share by 10 to 60% of itself, and typically moves a centre by 0.1 eV, or by 0.3 for an early metal's d and 0.7 for a metal's p."}, "notes": ["Our DFT code projects the states on free atoms' orbitals, made orthogonal by Löwdin's method, and our own script averages over energy, so counts and shares are approximate.", "A shell's centre is the mean energy of the middle 80% of its filled states, over all its element's atoms, and its marks are the means around their 10% and 90% points. Its count includes its share of the bonds, so a formally empty shell has one too.", "Energies are from the valence-band top, and states are counted down to −17 eV. A shell may have gaps between its marks, so its centre is a mean and needn't be a level. Weight in a distant band can pull a mark far out, and the centre too.", "The shares of the highest filled and the lowest empty state are means over any states that are degenerate with them. Those within 0.3 eV can differ, since a flatter band nearby can outweigh that state.", "These states are calculated without spin–orbit coupling, which would split I 5p.", "The remaining notes are on the crystal's structure and ground state.", "The gap of a halide in r²SCAN+rVV10 is typically 25 to 35% too narrow, by our tests.", "With spin–orbit coupling a gap in r²SCAN+rVV10 is usually too narrow, so it needn't be nearer the real one than the gap without."], "caution": "Some of these results are doubtful; see the notes after them.", "structure": {"cell": {"a": 14.714, "b": 8.063, "c": 8.014}, "sites": [["Na", "4c", 0.1523, 0.25, 0.0532], ["Al", "4c", 0.3986, 0.25, 0.3026], ["I", "4c", 0.0367, 0.25, 0.3855], ["I", "4c", 0.4483, 0.25, 0.6075], ["I", "8d", 0.2023, 0.4987, 0.7399]], "relaxed_in": "r²SCAN+rVV10", "starting_structure": "a measured one from the Crystallography Open Database"}, "values": {"filled_shells": {"Al 3p": {"electrons_per_atom": 1.8, "centre_eV": null, "lower_mark_eV": null, "upper_mark_eV": -1.8}, "I 5p": {"electrons_per_atom": 5.3, "centre_eV": -1.36, "lower_mark_eV": -3.1, "upper_mark_eV": -0.3}}, "shares_within_0.3_eV_of_the_valence_band_top_percent": {"I 5p": 99, "the rest": 1}, "shares_within_0.3_eV_of_the_conduction_band_bottom_percent": {"I 5p": 35, "Al 3p": 4, "the rest": 62}, "shares_of_the_highest_filled_state_percent": {"I 5p": 100}, "shares_of_the_lowest_empty_state_percent": {"I 5p": 33, "Al 3p": 5, "the rest": 62}}, "ground_state": {"method": "r²SCAN+rVV10", "program": "our DFT code", "energy_above_hull_meV_per_atom": 0, "magnetic_order": "none"}, "notes_on_the_results": {"notes": ["Part of Al 3p lies far down, among the s bands, which pull its lower mark down to −11.7 eV, and can pull its centre too, which comes out at −5.13 eV, so neither is given as a value.", "The rest of the states lies in shells that aren't named, such as most elements' outer s, or in no orbital, as between the atoms. At the conduction-band bottom it is so large that the named shells are a poor description. Most metals' empty p shells aren't projected on, so their neighbours' counts and shares take in part of that weight.", "The remaining notes are on the crystal's structure and ground state.", "The ground state's band edges weren't searched for again with spin–orbit coupling, so its gap with that may be too wide."]}, "run_times": {"this_property": ["Our DFT code, r²SCAN+rVV10 single point with density of states (24 atoms, 3×3×3 k-mesh, 196-point k-mesh for the density of states): 76 s on 16 vCPUs (AMD EPYC)."]}}